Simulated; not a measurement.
{"formula": "SrH2", "space_group": "Pnma", "property": "relaxed structure and ground state", "method": {"name": "BLYP", "program": "dft", "in_general": "The crystal is relaxed with density functional theory in a plane-wave PAW code, using BLYP, a GGA functional, with spin. DFT starts from a learned potential's guess (PET-MAD or PET-OMat) where that lies near the starting structure, and from the starting structure too where the guess goes far. A few collinear magnetic orders are tried wherever a moment survives, and the relaxation keeps the starting symmetry unless such an order lowers it. All this is at 0 K, for perfectly ordered crystals, without zero-point energy, spin–orbit coupling, a Hubbard U or long-range dispersion forces."}, "values": {"volume_Å3_per_atom": 15.47, "density_g_per_cm3": 3.21, "formation_energy_eV_per_atom": -0.593, "band_gap_eV": 3.48, "least_direct_gap_eV": 4.09, "magnetic_order": "none"}, "structure": {"cell": {"a": 6.46, "b": 3.888, "c": 7.39}, "sites": [["Sr", "4c", 0.2396, 0.25, 0.1107], ["H", "4c", 0.3575, 0.25, 0.4272], ["H", "4c", 0.473, 0.25, 0.8275]], "relaxed_in": "BLYP", "starting_structure": "a measured one, of the deuterated compound, from the Crystallography Open Database", "before_relaxation": {"space_group": "Pnma", "cell": {"a": 6.361, "b": 3.857, "c": 7.303}, "sites": [["Sr", "4c", 0.2393, 0.25, 0.1105], ["H", "4c", 0.37, 0.25, 0.42], ["H", "4c", 0.45, 0.25, 0.83]]}}, "measured": ["Measured at 293 K: a = 6.361 Å, b = 3.857 Å and c = 7.303 Å (European Journal of Solid State and Inorganic Chemistry 33, 453, 1996; COD 4030810). That crystal had deuterium in place of hydrogen. The relaxed volume is 3.6% larger. In the measured cell, the relaxed fractional coordinates put every atom but H within 0.01 Å of its measured place, and every H within 0.15 Å."], "notes_on_the_results": {"notes": ["Relaxed SrH₂: space group Pnma, 12 atoms in the primitive cell, 15.47 Å³ per atom, 3.21 g/cm³", "Neighbours: Sr has 9 H at 2.45 to 2.87 Å. H1 has 4 Sr (2 at 2.45, 1 at 2.46 and 1 at 2.48 Å). H2 has 5 Sr (1 at 2.58, 2 at 2.73 and 2 at 2.87 Å). The shortest Sr–Sr distance is 3.83 Å.", "DFT ends in this structure both from the starting structure and from a learned potential's guess.", "Formation energy: −0.593 eV per atom, from fcc Sr (space group Fm-3m) and H₂ molecules.", "Magnetism: no moments survive from a start with parallel spins.", "Band gap (BLYP): 3.48 eV, indirect, from a point near k = (0, 0, 0.17) to a point near k = (0.43, 0.37, 0.01). The least direct gap is 4.09 eV, at a point near k = (0, 0, 0.3). Here k is in the reciprocal axes of the conventional cell."]}, "run_times": {"this_calculation": ["BLYP single point, 3 runs (12 atoms): from 6 s to 7 s (both of those: 54 k-points, spin-polarised) on 4 vCPUs (Intel Xeon), summing to 19 s.", "BLYP relaxation, 2 runs (12 atoms): 5 s (45 k-points, 4 steps) and 6 s (54 k-points, 6 steps) on 4 vCPUs (Intel Xeon).", "BLYP single point with band energies, 4 runs (12 atoms, 54 k-points): from 4 s (bands at 20 k-points) to 8 s (bands at 88 k-points) on 4 vCPUs (Intel Xeon), summing to 21 s.", "Together these used 3.4 vCPU-minutes."]}}